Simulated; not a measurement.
{"formula": "GdNiAl4Ge2", "space_group": "R-3m", "property": "magnetic moments under pressure", "method": {"name": "r²SCAN, from cells of slightly less and more volume with the shape and atoms relaxed, at 0 K", "program": "dft", "known_error": "In our tests of r²SCAN on three strongly magnetic metals, the net moment's fall with pressure was within 12% of the measured one in two of them, but three times too small in YFe₂, and in 29 crystals whose d ln m/d ln V was 1 or more, another meta-GGA found no magnetic order in half, and typically differed by a factor of two in the rest."}, "notes": ["The remaining notes are on the crystal's structure and ground state.", "r²SCAN can choose the wrong magnetic order in a metal."], "caution": "The crystal's structure or ground state is in some doubt; see the notes after the results.", "structure": {"cell": {"a": 4.078, "c": 30.991}, "sites": [["Gd", "3a", 0, 0, 0], ["Ni", "3b", 0, 0, 0.5], ["Al", "6c", 0, 0, 0.1889], ["Al", "6c", 0, 0, 0.4232], ["Ge", "6c", 0, 0, 0.2758]], "relaxed_in": "r²SCAN", "starting_structure": "a calculated one from the Open Quantum Materials Database"}, "values": {"log_moment_slope_with_log_volume": 0.03, "hydrostatic_bulk_modulus_GPa": 93.6}, "ground_state": {"method": "r²SCAN", "program": "dft", "energy_above_hull_meV_per_atom": 0, "magnetic_order": "antiferromagnetic", "kind_of_order_is_decided_in_this_method": false}, "notes_on_the_results": {"notes": ["With 2% less and more volume (steps of 0.02 in ln V), and the shape and atoms relaxed, in the same magnetic order, the pressure changes by +1.95 and −1.79 GPa, which is a bulk modulus of 93.6 GPa. Each 1% of volume changes a by 0.32% and c by 0.37%.", "The integral of the spin density's size, which is 0.92 μB per atom, changes by −0.06% when squeezed and by +0.07% when stretched, so d ln m/d ln V is 0.03.", "The remaining notes are on the crystal's structure and ground state.", "The magnetic order is undecided, since the lowest states are too close to rank with confidence."]}, "run_times": {"this_property": ["r²SCAN relaxation in a fixed cell, 5 runs (16 atoms, 361 k-points, spin-polarised): from 20 s (1 step) to 71 s (4 steps) on 16 vCPUs (AMD EPYC), summing to 3.5 min."]}}